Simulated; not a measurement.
{"formula": "Pr2Co2Al", "space_group": "C2/c", "property": "orbital make-up of the electronic states", "method": {"name": "r²SCAN, with Löwdin's projections of the states", "program": "our DFT code", "known_error": "In our tests on 61 crystals, our DFT code and VASP agreed within 0.05 eV on a centre and 1 point on a share nine times in ten, but another choice of orbitals often changes a share by 10 to 60% of itself, and typically moves a centre by 0.1 eV, or by 0.3 for an early metal's d and 0.7 for a metal's p."}, "notes": ["Our DFT code projects the states on free atoms' orbitals, made orthogonal by Löwdin's method, and our own script averages over energy, so counts and shares are approximate.", "A shell's centre is the mean energy of the middle 80% of its filled states, over all its element's atoms, and its marks are the means around their 10% and 90% points. Its count includes its share of the bonds, so a formally empty shell has one too.", "Energies are from the Fermi level, and states are counted down to −12 eV, or −17 for Pr 5d and Al 3p. A shell may have gaps between its marks, so its centre is a mean and needn't be a level. Weight in a distant band can pull a mark far out, and the centre too.", "Densities of states are of both spins, and are converged to about 5%, except beside narrow peaks and in dips. Those at the Fermi level are averaged over about 0.1 eV, so beside a steep edge they take in its tail.", "The rest of the states lies in shells that aren't named, such as most elements' outer s, or in no orbital, as between the atoms. Most metals' empty p shells aren't projected on, so their neighbours' counts and shares take in part of that weight.", "The d shell of Pr is wide enough to take in part of the neighbours' states, so its weight in the filled states and at the Fermi level can be too high.", "The remaining notes are on the crystal's structure and ground state.", "A real form can lie above another if it is made at high pressure or temperature. DFT can also misrank two forms, as r²SCAN puts rutile above anatase, and hcp Co above bcc.", "Pr is calculated as trivalent, with its 4f electrons held in the core, so their moment and levels are left out. Its PAW file is pslibrary's, regenerated with an added f projector that was set by agreement with VASP.", "r²SCAN puts the magnetic metals Cr, Fe and Co too low in energy beside many of their compounds, so one that has been made can seem unstable, most of all where that element is among its competing phases.", "r²SCAN can give a metal moments that are too large, or that the real one lacks, and can choose the wrong order."], "structure": {"cell": {"a": 9.459, "b": 5.789, "c": 7.761, "beta": 103}, "sites": [["Pr", "8f", 0.1469, 0.1398, 0.1472], ["Co", "8f", 0.1478, 0.355, 0.5059], ["Al", "4e", 0, 0.6162, 0.25]], "relaxed_in": "r²SCAN", "starting_structure": "a measured one from the Crystallography Open Database"}, "values": {"filled_shells": {"Pr 5d": {"electrons_per_atom": 2.4, "centre_eV": -1.94, "lower_mark_eV": -4.3, "upper_mark_eV": -0.4}, "Co 3d": {"electrons_per_atom": 7.9, "centre_eV": -1.81, "lower_mark_eV": -3.0, "upper_mark_eV": -0.6}, "Al 3p": {"electrons_per_atom": 2.3, "centre_eV": -2.11, "lower_mark_eV": -4.0, "upper_mark_eV": -0.4}}, "states_at_the_fermi_level_per_eV_per_atom": 0.74, "mean_states_per_eV_per_atom_in_ranges_from_the_fermi_level": {"−1.5 to 0 eV": 1.21, "−0.3 to 0 eV": 0.86, "0 to 0.3 eV": 0.73, "0 to 1.5 eV": 1.0}, "shares_at_the_fermi_level_percent": {"Co 3d": 42, "Pr 5d": 35, "Al 3p": 12, "the rest": 11}, "states_at_the_fermi_level_per_eV_per_atom_of_its_element": {"Pr 5d": 0.65, "Co 3d": 0.77, "Al 3p": 0.45}}, "ground_state": {"method": "r²SCAN", "program": "our DFT code", "energy_above_hull_meV_per_atom": 105, "magnetic_order_without_4f_moments": "antiferromagnetic"}, "notes_on_the_results": {"notes": ["Within 1.5 eV of the Fermi level the density of states, per eV and atom and averaged over about 0.1 eV, is highest (2.12) at the lower end of that range. Within 1.5 eV of the Fermi level it is lowest (0.73) at +0.25 eV.", "The remaining notes are on the crystal's structure and ground state.", "Another structure of this formula, a measured one (COD 8104101) in space group Immm, lies 6 meV per atom below the crystal."]}, "run_times": {"this_property": ["Our DFT code, r²SCAN single point with density of states (20 atoms, 120 k-points, 756-point k-mesh for the density of states, spin-polarised): 5.8 min on 16 vCPUs (AMD EPYC)."]}}